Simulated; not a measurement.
{"series": "recombinative desorption, as the site changes (reaction: Br* + H* → HBr(g); crystal: Ge; face: (110); cover of the other sites: H)", "what_changes": "the site", "about": "These values are gathered from the members' own records, and the series may have further members that aren't given here. A pair of members is compared in the methods that have both. The methods disagree on it if two put it in opposite orders, each by more than any stated margin, and it's otherwise too close to tell if one is within that margin. Signs are counted likewise. A percentage is null where the mean size is within the margin. Agreement between methods doesn't show that they're right.", "quantities": [{"quantity": "the largest rise on the whole way from the reactants to the products, any desorption included, in eV", "methods_and_checks": [{"for": ["at two bonded surface atoms (Ge–Br and Ge–H)"], "about": "Plane-wave PAW DFT on slabs in the DFT code, with no zero-point terms. A learned potential proposed the structures, r²SCAN+rVV10 converged them, and any other method is a single point on those. This sort of step missed our check against measurements. Against 6 measured barriers to the desorption of H₂ from Si, Ge and diamond, and of HCl and HBr from Ge, with zero-point terms added and the lowest of our mechanisms for each, r²SCAN+rVV10 was off by 0.33 eV on average (15% of their mean size), and too high in 4. On the same structures the error was 0.34 eV (15%) in HSE06-D3(BJ), 0.43 eV (19%) in rev-vdW-DF2, 0.49 eV (21%) in RPBE. Of 8 differences over 0.3 eV between those cases, r²SCAN+rVV10 had the right sign in 8, and was off by 0.63 eV (39%) on average. Most of the references rest on desorption peaks with an assumed prefactor, and are uncertain by about 15%. The largest misses, on diamond, are each for one mechanism. RPBE has no dispersion term, so can put a state that dispersion binds, as it does a large adsorbed molecule, far too high. The methods' agreement is therefore also counted without it. A value “on a cluster” is a hybrid's on the slab, corrected to the named method on a cluster that is cut from it, and so isn't independent of that hybrid's."}, {"for": ["at two top atoms that face each other across a trough (Ge–Br and Ge–H)"], "about": "Plane-wave PAW DFT on slabs in the DFT code, with no zero-point terms. A learned potential proposed the structures, r²SCAN+rVV10 converged them, and any other method is a single point on those. This sort of step missed our check against measurements. Against 6 measured barriers to the desorption of H₂ from Si, Ge and diamond, and of HCl and HBr from Ge, with zero-point terms added and the lowest of our mechanisms for each, r²SCAN+rVV10 was off by 0.33 eV on average (15% of their mean size), and too high in 4. On the same structures the error was 0.34 eV (15%) in HSE06-D3(BJ), 0.43 eV (19%) in rev-vdW-DF2, 0.49 eV (21%) in RPBE. Of 8 differences over 0.3 eV between those cases, r²SCAN+rVV10 had the right sign in 8, and was off by 0.63 eV (39%) on average. Most of the references rest on desorption peaks with an assumed prefactor, and are uncertain by about 15%. The largest misses, on diamond, are each for one mechanism. RPBE has no dispersion term, so can put a state that dispersion binds, as it does a large adsorbed molecule, far too high. The methods' agreement is therefore also counted without it."}], "members": [{"member": "at two bonded surface atoms (Ge–Br and Ge–H)", "r²SCAN+rVV10": 2.3, "CCSD(T) on a cluster": 2.34, "HSE06-D3(BJ)": 2.35, "rev-vdW-DF2": 1.87, "RPBE": 1.65, "ωB97M-V on a cluster": 2.38}, {"member": "at two top atoms that face each other across a trough (Ge–Br and Ge–H)", "note": "No saddle was found.", "r²SCAN+rVV10": 2.56, "HSE06-D3(BJ)": 2.68, "rev-vdW-DF2": 2.33, "RPBE": 1.93}], "agreement": {"margin": 0.03, "all methods but CCSD(T) on a cluster and RPBE and ωB97M-V on a cluster": {"on_each_member's_sign": {"agree": 2, "disagree": 0}, "on_each_pair's_order": {"agree": 1, "disagree": 0}}, "all methods": {"on_each_member's_sign": {"agree": 2, "disagree": 0}, "on_each_pair's_order": {"agree": 1, "disagree": 0}}, "HSE06-D3(BJ) against r²SCAN+rVV10": {"on_each_member's_sign": {"agree": 2, "disagree": 0}, "on_each_pair's_order": {"agree": 1, "disagree": 0}, "mean_difference": 0.085, "mean_absolute_difference_as_percent_of_the_mean_size": 3.5, "mean_absolute_difference_in_changes_between_members_as_percent_of_their_mean_size": 26.9}, "rev-vdW-DF2 against r²SCAN+rVV10": {"on_each_member's_sign": {"agree": 2, "disagree": 0}, "on_each_pair's_order": {"agree": 1, "disagree": 0}, "mean_difference": -0.33, "mean_absolute_difference_as_percent_of_the_mean_size": 13.6, "mean_absolute_difference_in_changes_between_members_as_percent_of_their_mean_size": 76.9}, "RPBE against r²SCAN+rVV10": {"on_each_member's_sign": {"agree": 2, "disagree": 0}, "on_each_pair's_order": {"agree": 1, "disagree": 0}, "mean_difference": -0.64, "mean_absolute_difference_as_percent_of_the_mean_size": 26.3, "mean_absolute_difference_in_changes_between_members_as_percent_of_their_mean_size": 7.7}}}, {"quantity": "the reaction energy, in eV", "methods_and_checks": [{"for": ["at two bonded surface atoms (Ge–Br and Ge–H)"], "about": "Plane-wave PAW DFT on slabs in the DFT code, with no zero-point terms. A learned potential proposed the structures, r²SCAN+rVV10 converged them, and any other method is a single point on those. This sort of step missed our check against measurements. Against 6 measured barriers to the desorption of H₂ from Si, Ge and diamond, and of HCl and HBr from Ge, with zero-point terms added and the lowest of our mechanisms for each, r²SCAN+rVV10 was off by 0.33 eV on average (15% of their mean size), and too high in 4. On the same structures the error was 0.34 eV (15%) in HSE06-D3(BJ), 0.43 eV (19%) in rev-vdW-DF2, 0.49 eV (21%) in RPBE. Of 8 differences over 0.3 eV between those cases, r²SCAN+rVV10 had the right sign in 8, and was off by 0.63 eV (39%) on average. Most of the references rest on desorption peaks with an assumed prefactor, and are uncertain by about 15%. The largest misses, on diamond, are each for one mechanism. RPBE has no dispersion term, so can put a state that dispersion binds, as it does a large adsorbed molecule, far too high. The methods' agreement is therefore also counted without it. A value “on a cluster” is a hybrid's on the slab, corrected to the named method on a cluster that is cut from it, and so isn't independent of that hybrid's."}, {"for": ["at two top atoms that face each other across a trough (Ge–Br and Ge–H)"], "about": "Plane-wave PAW DFT on slabs in the DFT code, with no zero-point terms. A learned potential proposed the structures, r²SCAN+rVV10 converged them, and any other method is a single point on those. This sort of step missed our check against measurements. Against 6 measured barriers to the desorption of H₂ from Si, Ge and diamond, and of HCl and HBr from Ge, with zero-point terms added and the lowest of our mechanisms for each, r²SCAN+rVV10 was off by 0.33 eV on average (15% of their mean size), and too high in 4. On the same structures the error was 0.34 eV (15%) in HSE06-D3(BJ), 0.43 eV (19%) in rev-vdW-DF2, 0.49 eV (21%) in RPBE. Of 8 differences over 0.3 eV between those cases, r²SCAN+rVV10 had the right sign in 8, and was off by 0.63 eV (39%) on average. Most of the references rest on desorption peaks with an assumed prefactor, and are uncertain by about 15%. The largest misses, on diamond, are each for one mechanism. RPBE has no dispersion term, so can put a state that dispersion binds, as it does a large adsorbed molecule, far too high. The methods' agreement is therefore also counted without it."}], "members": [{"member": "at two bonded surface atoms (Ge–Br and Ge–H)", "r²SCAN+rVV10": 2.3, "CCSD(T) on a cluster": 2.34, "HSE06-D3(BJ)": 2.35, "rev-vdW-DF2": 1.87, "RPBE": 1.46, "ωB97M-V on a cluster": 2.38}, {"member": "at two top atoms that face each other across a trough (Ge–Br and Ge–H)", "r²SCAN+rVV10": 2.56, "HSE06-D3(BJ)": 2.68, "rev-vdW-DF2": 2.33, "RPBE": 1.89}], "agreement": {"margin": 0.03, "all methods but CCSD(T) on a cluster and RPBE and ωB97M-V on a cluster": {"on_each_member's_sign": {"agree": 2, "disagree": 0}, "on_each_pair's_order": {"agree": 1, "disagree": 0}}, "all methods": {"on_each_member's_sign": {"agree": 2, "disagree": 0}, "on_each_pair's_order": {"agree": 1, "disagree": 0}}, "HSE06-D3(BJ) against r²SCAN+rVV10": {"on_each_member's_sign": {"agree": 2, "disagree": 0}, "on_each_pair's_order": {"agree": 1, "disagree": 0}, "mean_difference": 0.085, "mean_absolute_difference_as_percent_of_the_mean_size": 3.5, "mean_absolute_difference_in_changes_between_members_as_percent_of_their_mean_size": 26.9}, "rev-vdW-DF2 against r²SCAN+rVV10": {"on_each_member's_sign": {"agree": 2, "disagree": 0}, "on_each_pair's_order": {"agree": 1, "disagree": 0}, "mean_difference": -0.33, "mean_absolute_difference_as_percent_of_the_mean_size": 13.6, "mean_absolute_difference_in_changes_between_members_as_percent_of_their_mean_size": 76.9}, "RPBE against r²SCAN+rVV10": {"on_each_member's_sign": {"agree": 2, "disagree": 0}, "on_each_pair's_order": {"agree": 1, "disagree": 0}, "mean_difference": -0.755, "mean_absolute_difference_as_percent_of_the_mean_size": 31.1, "mean_absolute_difference_in_changes_between_members_as_percent_of_their_mean_size": 65.4}}}]}